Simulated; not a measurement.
{"formula": "Cs2LiGaF6", "space_group": "P-3m1", "property": "spin–orbit splittings at the band edges", "method": {"name": "r²SCAN with spin–orbit coupling", "program": "dft", "known_error": "In our tests on 11 semiconductors with no atom heavier than tellurium, r²SCAN's split-off energies were typically 5% under the measured ones (in Carrier and Wei, arXiv:cond-mat/0403409), while its gaps are usually too narrow, and its spin splittings have had only one test against measurement (Sakano et al., arXiv:1205.3005)."}, "notes": ["The bands, and so the gap, were made self-consistent with spin–orbit coupling, with no atom moved.", "The crystal has an inversion, which with time reversal keeps every level twofold, so no band's spins are split.", "Coordinates of k are in the reciprocal axes of the conventional cell.", "The remaining notes are on the crystal's structure and ground state.", "The gap of a halide in r²SCAN is typically 25 to 35% too narrow, by our tests."], "structure": {"cell": {"a": 6.231, "c": 5.047}, "sites": [["Cs", "2d", "1/3", "2/3", 0.2276], ["Li", "1a", 0, 0, 0], ["Ga", "1b", 0, 0, 0.5], ["F", "6i", 0.1388, 0.8612, 0.731]], "relaxed_in": "r²SCAN", "starting_structure": "a measured one from the Crystallography Open Database"}, "values": {"r²SCAN_gap_without_the_coupling_eV": 7.47, "r²SCAN_gap_with_the_coupling_eV": 7.47, "valence_top_at": "near k = (0.17, 0, 0)", "conduction_bottom_at": "Γ", "valence_spin_splitting_meV": 0, "valence_spin_splitting_coefficient_α_eV_Å": 0, "conduction_spin_splitting_meV": 0, "conduction_spin_splitting_coefficient_α_eV_Å": 0}, "ground_state": {"method": "r²SCAN", "program": "dft", "energy_above_hull_meV_per_atom": 0, "magnetic_order": "none"}, "notes_on_the_results": {"notes": ["Without the coupling, neither edge is a threefold level that lies clear of the other bands, so no split-off energy is given."]}, "run_times": {"this_property": ["r²SCAN+SOC single point with band energies (10 atoms, 80 k-points, with a search for the band edges over many further k-points): 7 s on 16 vCPUs (AMD EPYC)."]}}